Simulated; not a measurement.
{"material": "amorphous P₅Se₆₈S₂₇", "nominal_atomic_percent": {"P": 5.0, "S": 27.0, "Se": 68.0}, "how_its_cells_were_made": "A learned potential (a NEP) cooled 6 melts of about 100 atoms (starting temperature 1200 K) at 0.7 K/ps, under 0.3 GPa, and another, PET-MAD, annealed them. VASP, in r²SCAN+rVV10 without spin, then relaxed each glass's atoms and volume at 0 K. The melts were cooled under a load, which was chosen to bring six trial glasses near their measured densities. So fast a quench leaves more disorder than a real glass has, and the composition may really crystallise or unmix.", "cell": "Number 4 of 6. One cell's values scatter about the glass's.", "atoms_in_the_cell": {"P": 6, "S": 27, "Se": 69}, "structure": {"method": "A learned potential's quench, last relaxed in r²SCAN+rVV10 by our DFT code.", "cubic_cell_side_angstrom": 14.548, "positions_angstrom": {"P": [[11.47, 4.3, 12.07], [12.15, 9.47, 13.86], [12.02, 9.07, 5.25], [11.93, 9.5, 2.37], [13.22, 6.89, 11.38], [1.18, 3.99, 8.54]], "S": [[10.01, 11.25, 6.78], [5.59, 1.67, 12.05], [1.07, 0.58, 8.69], [3.23, 0.52, 5.57], [3.05, 3.19, 7.95], [10.3, 8.9, 13.88], [13.34, 8.76, 0.93], [0.72, 6.39, 11.23], [6.2, 9.98, 5.34], [10.01, 9.83, 5.28], [7.7, 7.51, 1.06], [10.63, 0.77, 6.6], [8.74, 0.3, 6.14], [9.84, 0.75, 11.27], [10.28, 8.92, 9.34], [12.48, 11.54, 14.11], [3.4, 0.99, 3.62], [12.29, 12.42, 9.0], [12.32, 6.01, 13.07], [12.8, 8.47, 6.9], [0.29, 2.24, 9.54], [9.64, 0.02, 0.8], [13.35, 12.43, 10.71], [11.62, 7.75, 3.64], [4.81, 8.54, 5.72], [11.62, 4.16, 4.82], [12.39, 6.52, 9.68]], "Se": [[2.31, 9.03, 3.2], [3.39, 9.17, 10.79], [4.4, 12.27, 7.37], [13.49, 2.84, 0.33], [9.04, 8.09, 10.92], [2.0, 10.15, 9.17], [2.74, 5.52, 4.87], [0.53, 5.73, 5.54], [6.34, 11.21, 10.83], [5.38, 0.03, 10.56], [4.32, 7.58, 0.2], [10.43, 4.23, 6.68], [14.24, 0.14, 6.95], [8.62, 4.49, 2.71], [10.46, 3.18, 3.18], [4.6, 13.12, 14.12], [9.6, 6.4, 6.76], [13.29, 10.47, 4.0], [3.78, 6.14, 9.85], [5.48, 9.33, 9.73], [2.23, 0.01, 11.8], [5.86, 2.82, 6.2], [4.09, 3.67, 9.79], [9.36, 6.14, 1.1], [13.46, 4.45, 2.1], [10.88, 12.44, 12.85], [0.39, 13.66, 3.34], [2.9, 12.31, 9.18], [9.2, 4.46, 12.34], [8.49, 4.42, 10.09], [2.07, 0.99, 13.98], [7.13, 1.13, 13.51], [8.87, 13.74, 10.02], [8.83, 10.45, 8.44], [13.77, 12.44, 7.33], [0.01, 3.69, 6.6], [11.9, 0.47, 4.7], [11.34, 2.97, 13.96], [7.42, 6.25, 5.88], [11.8, 1.17, 10.3], [5.31, 10.89, 14.36], [10.91, 13.12, 3.81], [1.28, 1.25, 2.9], [7.63, 1.95, 5.0], [6.33, 10.3, 3.12], [3.07, 12.79, 5.53], [5.61, 4.78, 12.56], [4.44, 3.94, 14.35], [2.77, 9.41, 5.48], [2.89, 11.04, 2.12], [2.62, 6.52, 7.98], [7.12, 10.44, 12.89], [9.06, 12.7, 14.23], [2.22, 3.29, 13.7], [0.82, 5.78, 1.82], [8.98, 14.05, 2.81], [2.18, 8.32, 14.06], [2.52, 4.47, 2.74], [6.47, 4.75, 7.43], [13.4, 0.07, 11.54], [5.89, 0.14, 0.73], [8.27, 9.39, 2.22], [7.11, 0.35, 9.0], [0.9, 12.17, 1.59], [7.46, 6.57, 10.03], [1.66, 12.46, 12.35], [5.54, 7.25, 12.83], [13.45, 9.11, 12.04], [1.14, 6.3, 13.42]]}}, "density": {"method": "The volume that VASP's r²SCAN+rVV10 gave after the learned potential's quench.", "known_error": "It was about 4% under the measured density in 32 chalcogenide glasses and films.", "g_per_cm3": 3.51}, "thermal_conductivity": {"method": "Calculated by the harmonic theory of Allen and Feldman, in r²SCAN+rVV10 without spin, by our plane-wave PAW DFT code. That relaxed the cell's atoms again at its volume, to 0.003 eV/Å, and found its force constants by perturbation theory, at 300 eV and Γ. They were interpolated to 4×4×4 wavevectors. The long-ranged forces of the Born charges are left out in this cell, where the filled and empty levels at that k-point, which may be a defect's, lie within 0.5 eV, and the levels there are smeared by 0.05 eV. A mode's diffusivity sums its couplings to the others by the heat flux, and we gave that sum's delta function a Gaussian's standard deviation of 0.41 meV, which is four spacings of the lower half of the modes. The modes have Bose–Einstein statistics, and the structure is frozen at every temperature. Anharmonicity, the long free paths of sound waves, any electrons' heat and a film's interfaces are left out.", "known_error": "It usually reads low, and it failed its check on changes. For about 35 chalcogenide glasses and films at room temperature, it gave a median of about 0.75 of the measured value, and 0.6 to 1.15 for eight in ten. Most bulk selenides read about 0.7, as did Ge₂Sb₂Te₅, the best-measured film, while one laboratory's films and two Te-rich glasses mostly read high. It followed the changes among bulk Ge–Ga–Se glasses, but among like tellurides it did worse than assuming none. Other temperatures are unchecked, and many such glasses soften or crystallise below 600 K.", "at_300_k_w_per_m_k": 0.118, "along_x_y_and_z_at_300_k_w_per_m_k": [0.104, 0.114, 0.134], "by_temperature_w_per_m_k": {"100 K": 0.11, "150 K": 0.114, "200 K": 0.116, "250 K": 0.117, "300 K": 0.118, "400 K": 0.118, "500 K": 0.118, "600 K": 0.118}}, "run_times": ["r²SCAN+rVV10 relaxation, perturbation theory and Allen–Feldman sums in our DFT code (102 atoms): 889 s on 16 vCPUs (AMD EPYC)."]}